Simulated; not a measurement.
{"formula": "CsYCdSe3", "space_group": "Cmcm", "property": "electric field gradients and quadrupole couplings", "method": {"name": "r²SCAN+rVV10", "program": "dft", "known_error": "In our tests on 74 crystals, 83 quadrupole couplings of various elements lay typically 10% from the measured ones, and within 25% four times in five, though small ones can be far off."}, "notes": ["The gradients are for atoms at rest. Vzz is the tensor's principal value of largest size. A coupling is the size of eQVzz/h, for the isotope's tabulated quadrupole moment Q (Stone, IAEA, INDC(NDS)-0833, 2021). A site's number counts its element's sites in the structure's order.", "The remaining notes are on the crystal's structure and ground state.", "The gap in r²SCAN+rVV10 is typically 20 to 30% too narrow, by our tests."], "caution": "Some of these results are doubtful; see the notes after them.", "structure": {"cell": {"a": 4.247, "b": 15.82, "c": 11.094}, "sites": [["Cs", "4c", 0, 0.2571, 0.25], ["Y", "4a", 0, 0, 0], ["Cd", "4c", 0, 0.5431, 0.25], ["Se", "4c", 0, 0.9407, 0.25], ["Se", "8f", 0, 0.379, 0.5444]], "relaxed_in": "r²SCAN+rVV10", "starting_structure": "a measured one from the Crystallography Open Database"}, "values": {"sites": {"Cs": {"Vzz_1e21_V_per_m2": 5.3, "asymmetry": 0.15, "Vzz_axis": "along a", "isotope": "133Cs", "quadrupole_coupling_size_MHz": 0.439, "highest_NQR_line_MHz": 0.094}, "Y": {"Vzz_1e21_V_per_m2": 3.99, "asymmetry": 0.37}, "Cd": {"Vzz_1e21_V_per_m2": -7.09, "asymmetry": 0.06}, "Se1": {"Vzz_1e21_V_per_m2": -7.86, "asymmetry": 0.86}, "Se2": {"Vzz_1e21_V_per_m2": 16.3, "asymmetry": 0.13}}}, "ground_state": {"method": "r²SCAN+rVV10", "program": "dft", "energy_above_hull_meV_per_atom": 0, "magnetic_order": "none"}, "notes_on_the_results": {"notes": ["Where the asymmetry is near 1, Vzz's sign and axis say little."]}, "run_times": {"this_property": ["r²SCAN+rVV10 single point with electric field gradients (12 atoms, 120 k-points): 24 s on 4 vCPUs (AMD EPYC)."]}}